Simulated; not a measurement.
{"formula": "CsAgSnBr6", "space_group": "P312", "property": "relaxed structure and formation energy", "method": {"name": "r²SCAN+rVV10", "program": "dft"}, "notes": ["A learned potential took the relaxation's first steps, and DFT finished it. No distortion of lower symmetry was looked for, except any that an order of spins or orbitals brings, so the crystal may be unstable against one.", "The values with spin–orbit coupling rest on a further run, with no atom moved. All the others leave it out.", "The hull is built from a list of measured and predicted phases of these elements, in the same method. Most of those were relaxed by a learned potential and then loosely by DFT, which in a few left the potential's cell as it was.", "In our tests the cohesive energies of 22 transition metals missed by 0.4 eV per atom on average, and a compound carries its elements' errors in proportion.", "The formation energy is relative to bcc Cs, fcc Ag, grey Sn and solid Br₂.", "Our list of phases has no other structure of this formula, so none was compared.", "r²SCAN+rVV10 puts Cu's and Ag's filled d levels too high, so such a compound's gap is typically 1 to 2 eV too narrow, and can close."], "values": {"formation_energy_eV_per_atom": -0.957, "energy_above_hull_meV_per_atom": 84, "cohesive_energy_eV_per_atom": 2.77, "band_gap_eV": 1.5, "gap_is_direct": false, "least_direct_gap_eV": 1.52, "density_g_per_cm3": 4.02, "volume_Å3_per_atom": 38.53, "magnetic_order": "none", "formation_energy_with_spin_orbit_eV_per_atom": -0.953, "band_gap_with_spin_orbit_eV": 1.47, "least_direct_gap_with_spin_orbit_eV": 1.49, "dimensions_of_bonding": 3, "is_polar": false, "nearest_neighbours_Å": {"Sn–Br": 2.63, "Ag–Br": 2.84, "Cs–Br": 3.56}, "neighbours": {"Cs": "6 Br at 3.56 Å [CsBr₆ octahedron, angles 77 to 106°]", "Ag": "6 Br at 2.84 Å [AgBr₆ octahedron, angles 80 to 94°]", "Sn": "6 Br at 2.63 Å [SnBr₆ octahedron]", "Br": "1 Sn at 2.63 Å, 1 Ag at 2.84 Å (Sn–Br–Ag 96°) and 1 Cs at 3.56 Å"}, "lowest_mixture_of_other_formulas": [{"formula": "Ag2SnBr6", "space_group": "R-3", "share_of_atoms": 0.5, "formation_energy_eV_per_atom": -0.624, "structure_is_from": "our own calculations"}, {"formula": "Cs2SnBr6", "space_group": "Fm-3m", "share_of_atoms": 0.5, "formation_energy_eV_per_atom": -1.459, "structure_is_from": "the Materials Project"}], "energy_above_that_mixture_meV_per_atom": 84}, "structure": {"cell": {"a": 7.066, "c": 8.021}, "sites": [["Cs", "1a", 0, 0, 0], ["Ag", "1d", "1/3", "2/3", 0.5], ["Sn", "1f", "2/3", "1/3", 0.5], ["Br", "6l", 0.3722, 0.0236, 0.6905]], "relaxed_in": "r²SCAN+rVV10", "before_relaxation": {"source": "a calculated one from the Alexandria database", "space_group": "P312", "cell": {"a": 7.308, "c": 8.039}, "sites": [["Cs", "1a", 0, 0, 0], ["Ag", "1d", "1/3", "2/3", 0.5], ["Sn", "1f", "2/3", "1/3", 0.5], ["Br", "6l", 0.3829, 0.0252, 0.6925]]}}, "notes_on_the_results": {"notes": ["Through its 6 Br, Ag shares edges with 3 Sn. Through its 6 Br, Sn shares edges with 3 Ag. That count leaves out Cs.", "No moments survive from a start with parallel spins.", "The band gap is indirect, from a point near k = (0.33, 0.33, 0.27) to Γ. The least direct gap lies at Γ. Here k is in the reciprocal axes of the conventional cell."], "on_the_method": {"known_error": "On compounds with a large volume per atom in our tests, it missed measured formation enthalpies by 0.06 eV per atom and volumes by 1.7% on average. Its competing phases and elements may have used any of our builds. Put on one zero, their energies agreed within 0.13 meV per atom in nine of ten, but about one magnetic run in fifty ended in another state."}}, "run_times": {"relaxation_and_ground_state": ["The learned potential PET-MAD, first guess at the structure, which DFT may not use (9 atoms): 13 s on 4 vCPUs (AMD EPYC).", "r²SCAN+rVV10 single point, 2 runs (9 atoms): 13 s (3×3×3 k-mesh) and 17 s (48 k-points, spin-polarised) on 4 vCPUs (Intel Xeon).", "r²SCAN+rVV10 relaxation (9 atoms, 48 k-points, 7 steps): 33 s on 4 vCPUs (Intel Xeon).", "r²SCAN+rVV10 relaxation (9 atoms, 150 k-points, 2 steps): 13 s on 16 vCPUs (Intel Xeon).", "r²SCAN+rVV10 single point with band energies, 2 runs (9 atoms, 48 k-points): 13 s (bands at 15 k-points) and 15 s (bands at 39 k-points) on 4 vCPUs (Intel Xeon).", "r²SCAN+rVV10+SOC single point with band energies (9 atoms, 3×3×3 k-mesh, bands at 10 k-points): 10 s on 16 vCPUs (Intel Xeon).", "Together these used 13 vCPU-minutes."]}}